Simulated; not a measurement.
{"material": "amorphous Si₆₂Al₁₈P₁₃Mg₇ oxide", "nominal_atomic_percent": {"Al": 6.2, "Mg": 2.41, "O": 65.58, "P": 4.48, "Si": 21.34}, "how_its_cells_were_made": "The learned potential PET-MAD-S 1.6 cooled 6 melts of about 99 atoms (starting temperature 4000 to 4400 K) at 87 to 97 K/ps, with its pressure corrected to DFT's, to 45% of their starting temperature, and then to 300 K in a few ps. VASP, in r²SCAN+rVV10 without spin, then relaxed each glass's atoms and volume at 0 K. Springs kept the hot anions from pairing. So fast a quench leaves more disorder than a real glass has, and the composition may really crystallise or unmix.", "cell": "Number 1 of 6. One cell's values scatter about the glass's.", "atoms_in_the_cell": {"Al": 6, "Mg": 3, "O": 64, "P": 4, "Si": 21}, "structure": {"method": "A learned potential's quench, last relaxed in r²SCAN+rVV10 by our DFT code.", "cubic_cell_side_angstrom": 11.21, "positions_angstrom": {"Al": [[9.2, 8.98, 6.99], [6.92, 2.91, 7.14], [9.99, 3.09, 6.95], [2.67, 2.09, 4.76], [2.17, 6.26, 8.64], [4.08, 1.33, 7.65]], "Mg": [[7.39, 7.76, 9.66], [8.54, 3.67, 0.44], [7.48, 0.78, 0.12]], "O": [[2.2, 10.28, 10.15], [6.75, 7.0, 4.1], [5.65, 8.89, 9.21], [8.82, 9.78, 0.35], [4.54, 3.41, 1.72], [6.65, 2.6, 0.39], [4.61, 3.42, 10.44], [1.44, 8.54, 0.91], [2.46, 0.67, 3.86], [6.04, 0.04, 10.36], [1.58, 3.34, 4.47], [7.39, 3.18, 5.5], [7.34, 7.37, 0.36], [1.15, 9.03, 8.02], [5.17, 6.94, 1.98], [6.98, 4.19, 8.3], [7.29, 10.93, 2.04], [1.02, 0.39, 8.26], [10.29, 3.06, 5.26], [6.62, 0.81, 4.44], [10.97, 4.79, 3.3], [4.23, 2.74, 4.17], [6.92, 10.95, 7.88], [1.72, 7.35, 3.3], [2.85, 2.19, 8.85], [2.07, 3.7, 10.87], [5.08, 6.7, 10.51], [1.39, 6.55, 7.15], [8.71, 1.91, 3.47], [8.78, 0.29, 9.61], [4.33, 10.97, 8.25], [3.17, 4.8, 8.66], [4.08, 7.22, 4.46], [8.52, 1.96, 7.52], [1.99, 5.92, 1.13], [8.01, 6.43, 8.5], [3.21, 7.62, 9.0], [8.01, 8.64, 5.77], [9.44, 10.73, 7.11], [4.8, 0.17, 2.69], [9.12, 1.83, 0.89], [11.08, 2.22, 2.79], [9.89, 11.01, 2.41], [8.92, 5.01, 1.85], [0.99, 5.93, 9.91], [3.95, 8.88, 0.08], [5.38, 2.25, 7.23], [8.77, 4.51, 9.99], [2.63, 1.62, 6.53], [10.95, 10.06, 10.02], [10.84, 6.77, 1.83], [0.35, 2.82, 7.69], [10.59, 8.16, 6.41], [11.06, 4.53, 0.77], [9.34, 4.57, 7.55], [8.8, 8.95, 8.94], [2.62, 10.84, 1.41], [1.96, 8.56, 5.59], [3.29, 9.42, 3.48], [8.51, 8.8, 3.04], [5.04, 5.0, 3.66], [6.21, 9.5, 3.99], [6.19, 4.92, 0.65], [6.48, 3.06, 3.1]], "P": [[5.52, 3.57, 0.44], [10.37, 5.28, 1.97], [5.05, 3.55, 3.23], [8.3, 4.96, 8.62]], "Si": [[8.69, 10.0, 1.98], [6.2, 10.95, 3.31], [0.05, 3.3, 4.02], [1.25, 7.21, 1.79], [4.38, 8.06, 9.94], [6.0, 6.61, 0.63], [1.53, 1.81, 7.8], [2.74, 8.14, 4.27], [2.54, 9.62, 0.36], [9.37, 10.01, 10.03], [3.25, 10.91, 2.89], [5.28, 6.65, 3.57], [3.15, 3.61, 9.67], [7.46, 8.47, 4.3], [7.38, 2.23, 4.25], [8.41, 0.37, 7.97], [1.22, 5.05, 11.19], [1.03, 10.2, 9.06], [9.75, 1.44, 2.32], [5.72, 10.58, 8.97], [0.92, 8.02, 6.76]]}}, "density": {"method": "The volume that VASP's r²SCAN+rVV10 gave after the learned potential's quench.", "known_error": "It was 4% from the measured density (root mean square) in 45 oxide glasses and dense films.", "g_per_cm3": 2.33}, "thermal_conductivity": {"method": "Calculated by the harmonic theory of Allen and Feldman, in r²SCAN+rVV10 without spin, by our plane-wave PAW DFT code. That relaxed the cell's atoms again at its volume, to 0.003 eV/Å, and found its force constants by perturbation theory, at 500 eV and Γ. They were interpolated to 4×4×4 wavevectors, with the long-ranged forces of the Born charges. A mode's diffusivity sums its couplings to the others by the heat flux, and we gave that sum's delta function a Gaussian's standard deviation of 1.5 meV, which is four spacings of the lower half of the modes. The modes have Bose–Einstein statistics, and the structure is frozen at every temperature. Anharmonicity, the long free paths of sound waves, any electrons' heat and a film's interfaces are left out.", "known_error": "It usually reads low, and it failed its check on films. For about 55 bulk oxide glasses at room temperature, it gave a median 0.8 of the measured value, and 0.65 to 1.1 for eight in ten. About a quarter of those were measured as diffusivities, which we multiplied by our own heat capacities. For 19 oxide and nitride films the median was 0.8 too, but that range was 0.5 to 1.6, and it predicted the changes between one laboratory's films no better than assuming none. In–Zn and In–Ga–Zn oxides read 0.45 to 0.75, and no oxide of Hf or Zr could be checked. Other temperatures are nearly unchecked, and the cold values can be much lower still, as Si₃N₄'s was at 100 K.", "at_300_k_w_per_m_k": 0.806, "along_x_y_and_z_at_300_k_w_per_m_k": [0.78, 0.778, 0.86], "by_temperature_w_per_m_k": {"100 K": 0.406, "150 K": 0.561, "200 K": 0.669, "250 K": 0.747, "300 K": 0.806, "400 K": 0.887, "500 K": 0.938, "600 K": 0.971}}, "dielectric_response": {"method": "Perturbation theory in r²SCAN+rVV10 by our DFT code, on a shifted 2×2×2 mesh, with the ions' part from the harmonic modes at Γ. One soft mode can dominate that part in a cell.", "known_error": "These weren't themselves checked against measurements. In 356 oxide cells both constants were a median 2% above those of a method in VASP, whose static constant erred by about 25% against measured oxides. That one was 1.6 to 1.8 times too high for five of nine films with much La or Zr, and only 0.4 to 0.6 of the four highest measured constants, those of Nb₂O₅, SrTa₂O₆, LaLuO₃ and a bismuth borate.", "electronic_dielectric_constant": 2.22, "static_dielectric_constant": 4.41, "mean_born_charges_e": {"Al": 2.7, "Mg": 1.99, "O": -1.59, "P": 3.46, "Si": 3.13}}, "run_times": ["r²SCAN+rVV10 relaxation, perturbation theory with a field and Allen–Feldman sums in our DFT code (98 atoms): 391 s on 16 vCPUs (AMD EPYC)."]}